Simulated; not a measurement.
{"formula": "TlBi2", "space_group": "P6/mmm", "property": "plasma frequency and Fermi velocity", "method": {"name": "r²SCAN+rVV10", "program": "The DFT code and BoltzTraP2 26.3.1", "known_error": "In our tests on 28 metals, its plasma frequencies missed the measured ones by 13% in the median and were mostly too high, most of all in the magnets Fe and FeSn, at 1.7 and 2.6 times the measured."}, "notes": ["BoltzTraP2 interpolated the bands from 1120 irreducible k-points. The sums over the Fermi surface are at 300 K, without spin–orbit coupling. The plasma frequency is Drude's, unscreened. All electrons are taken to have one mean free path λ, which isn't calculated. Correlations that make electrons heavier are left out."], "structure": {"cell": {"a": 5.666, "c": 3.369}, "sites": [["Tl", "1a", 0, 0, 0], ["Bi", "2d", "1/3", "2/3", 0.5]], "relaxed_in": "r²SCAN+rVV10", "starting_structure": "a calculated one from the Materials Project"}, "values": {"plasma_frequency_eV": 7.77, "rms_fermi_velocity_1e5_m_per_s": 12.5, "resistivity_times_mean_free_path_1e-16_ohm_m2": 10.5, "lowest_plasma_frequency_eV": 7.23, "highest_plasma_frequency_eV": 8.74, "resistivity_times_mean_free_path_along_best_axis_1e-16_ohm_m2": 8.58, "resistivity_times_mean_free_path_along_worst_axis_1e-16_ohm_m2": 11.9}, "ground_state": {"method": "r²SCAN+rVV10", "program": "dft", "energy_above_hull_meV_per_atom": 18, "magnetic_order": "none"}, "notes_on_the_results": {"notes": ["The plasma frequency is 7.23 eV in the ab plane and 8.74 along c, with a root mean square of 7.77. On their own k-mesh, these sums have 0.46 states per eV and atom at the Fermi level.", "The resistivity times λ is 11.9 × 10⁻¹⁶ Ω m² in the ab plane and 8.58 along c, with a harmonic mean of 10.5."]}, "run_times": {"this_property": ["r²SCAN+rVV10 single point with band energies, 6 runs (3 atoms, 588 k-points): from 7 s (bands at 80 k-points) to 24 s (bands at 320 k-points) on 4 vCPUs (AMD EPYC), summing to 75 s.", "r²SCAN+rVV10 single point with band energies (3 atoms, 588 k-points, bands at 1,120 k-points): 10 s on 16 vCPUs (AMD EPYC).", "BoltzTraP2, band interpolation and Boltzmann transport, 4 runs (3 atoms, 4 bands): from 9 s (80 irreducible k-points) to 21 s (1,120 irreducible k-points) on 4 vCPUs (AMD EPYC), summing to 50 s.", "Together these used 11 vCPU-minutes."]}}